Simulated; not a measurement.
{"formula": "Tl3Ce2MnS6", "space_group": "C2/m", "property": "band gap", "method": {"name": "HSE06, without phonons or spin–orbit coupling", "program": "dft", "known_error": "In our tests on 44 magnetic insulators of 3d metals, HSE06 missed the measured gap, mostly an edge of absorption, by 0.7 eV on average, and was usually too wide."}, "notes": ["Whether the gap is direct is judged in the zone of the magnetic cell, which is twice as large as the crystal's primitive cell and folds its bands.", "Spin–orbit coupling, which is left out, may narrow or close this gap.", "In our tests on 202 insulators with thallium, it took 0.15 eV off the gap in the median, and up to 1.0.", "HSE06 can hold up moments and open a false gap in a compound that is really a metal, as many with one d electron or a mixed valence are.", "HSE06 with spin–orbit coupling isn't set up here for magnets.", "The remaining notes are on the crystal's structure and ground state.", "r²SCAN leaves the 4f electron of trivalent Ce at the Fermi level, which can make an insulator a metal. A partly filled 4f shell has several states in r²SCAN, and a calculation can end in one that is up to 0.1 eV per atom above the lowest.", "Without a U, r²SCAN+rVV10 can turn an insulating sulfide or selenide with moments into a metal, as r²SCAN did GaV₄S₈ in our tests, though most such metals had no gap in HSE06 either.", "r²SCAN+rVV10 can give a metal moments that are too large, or that the real one lacks, and can choose the wrong order."], "caution": "Some of these results are doubtful; see the notes after them.", "structure": {"cell": {"a": 6.922, "b": 11.965, "c": 7.784, "beta": 107.28}, "sites": [["Tl", "2a", 0, 0, 0], ["Tl", "4g", 0, 0.3318, 0], ["Ce", "4h", 0, 0.1666, 0.5], ["Mn", "2d", 0, 0.5, 0.5], ["S", "4i", 0.2455, 0, 0.7017], ["S", "8j", 0.2259, 0.3402, 0.6976]], "relaxed_in": "r²SCAN+rVV10", "starting_structure": "a calculated one from the Alexandria database"}, "values": {"band_gap_eV": 0.19, "gap_type": "indirect", "least_direct_gap_eV": 0.37, "band_gap_with_spin_orbit_eV": null}, "ground_state": {"method": "r²SCAN+rVV10", "program": "dft", "energy_above_hull_meV_per_atom": 38, "band_gap_eV": 0.0, "band_gap_with_spin_orbit_eV": 0.0, "magnetic_order": "antiferromagnetic", "kind_of_order_is_decided_in_this_method": false}, "notes_on_the_results": {"notes": ["HSE06's state is the lower of two that were found with the d or f orbitals filled differently, by 10 meV per atom.", "The remaining notes are on the crystal's structure and ground state.", "The magnetic order is undecided, since the lowest states are too close to rank with confidence.", "The ground state's Fermi level lies less than 0.1 eV above a gap of about 0.5 eV, with 2 electrons between them for every 24 atoms, and less than 0.1 eV below a gap of about 0.6 eV, with 2 holes between them for every 24 atoms."]}, "run_times": {"this_property": ["HSE06 single point with band energies, 3 runs (24 atoms, 18 k-points, bands at 7 k-points, spin-polarised): 26 to 46 min each on 32 vCPUs (Intel Xeon), summing to 1.7 h.", "PBEsol+U single point, 2 runs (24 atoms, 6 k-points, spin-polarised): 48 s to 6.6 min each on 4 vCPUs (Intel Xeon).", "PBEsol+U search for the lowest filling of the orbitals (24 atoms, 6 k-points, spin-polarised, light settings): 3.9 min on 4 vCPUs (Intel Xeon).", "Together these used 55 vCPU-hours."]}}